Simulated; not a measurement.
{"formula": "C4H8CrO5", "space_group": "C2/c", "property": "electric field gradients and quadrupole couplings", "method": {"name": "r²SCAN+U+rVV10 (U = 1 eV on Cr)", "program": "dft", "known_error": "In our tests on 74 crystals, none a known magnet or with a U, 83 quadrupole couplings lay typically 10% from the measured ones, but small ones can be far off, and in four salts with nearly degenerate d orbitals Fe's Mössbauer splittings were mostly 1.6 to 3 times too large."}, "notes": ["The gradients are for atoms at rest. Vzz is the tensor's principal value of largest size. A coupling is the size of eQVzz/h, for the isotope's tabulated quadrupole moment Q (Stone, IAEA, INDC(NDS)-0833, 2021). A site's number counts its element's sites in the structure's order.", "The gradients are those of the magnetic state, whose order, uneven filling of the orbitals or slight distortion can give a site a gradient or an asymmetry that the structure's symmetry forbids. Where it makes a site's atoms differ, the largest is given. An NQR line leaves out the hyperfine field of that order, which would split it.", "Our tests had no ²H. Where water or a CH₃, NH₃ or NH₄ group turns, a measured coupling is an average, and can be far smaller.", "The remaining notes are on the crystal's structure and ground state.", "In our tests on oxides, the gap in r²SCAN with a U missed measured ones by 0.5 eV on average, and was about as often too wide as too narrow.", "r²SCAN+U+rVV10 can choose the wrong magnetic order, or give one to a crystal that really has none."], "caution": "Some of these results are doubtful; see the notes after them.", "structure": {"cell": {"a": 12.997, "b": 8.464, "c": 13.682, "beta": 116.8}, "sites": [["Cr", "8f", 0.0477, 0.0814, 0.4564], ["H", "8f", 0.061, 0.4916, 0.4177], ["H", "8f", 0.0953, 0.3936, 0.8259], ["H", "8f", 0.1195, 0.157, 0.3005], ["H", "8f", 0.1416, 0.3926, 0.2068], ["H", "8f", 0.1799, 0.4281, 0.6625], ["H", "8f", 0.1914, 0.2856, 0.3854], ["H", "8f", 0.1988, 0.4203, 0.9622], ["H", "8f", 0.2413, 0.3935, 0.1504], ["C", "8f", 0.0681, 0.2579, 0.9435], ["C", "8f", 0.1065, 0.4054, 0.9095], ["C", "8f", 0.1878, 0.0214, 0.688], ["C", "8f", 0.2113, 0.4577, 0.2021], ["O", "8f", 0.0096, 0.2717, 0.9962], ["O", "8f", 0.098, 0.1263, 0.9195], ["O", "8f", 0.1042, 0.0627, 0.1819], ["O", "8f", 0.1276, 0.212, 0.3667], ["O", "8f", 0.1876, 0.0899, 0.6054]], "relaxed_in": "r²SCAN+U+rVV10 (U = 1 eV on Cr)", "starting_structure": "a measured one from the Crystallography Open Database"}, "values": {"sites": {"Cr": {"Vzz_1e21_V_per_m2": -4.06, "asymmetry": 0.56, "isotope": "53Cr", "quadrupole_coupling_size_MHz": 14.7, "highest_NQR_line_MHz": 7.74}, "H1": {"Vzz_1e21_V_per_m2": 2.77, "asymmetry": 0.02, "isotope": "2H", "quadrupole_coupling_size_MHz": 0.191, "highest_NQR_line_MHz": 0.145}, "H2": {"Vzz_1e21_V_per_m2": 2.85, "asymmetry": 0.03, "isotope": "2H", "quadrupole_coupling_size_MHz": 0.197, "highest_NQR_line_MHz": 0.149}, "H3": {"Vzz_1e21_V_per_m2": 3.35, "asymmetry": 0.15, "isotope": "2H", "quadrupole_coupling_size_MHz": 0.231, "highest_NQR_line_MHz": 0.182}, "H4": {"Vzz_1e21_V_per_m2": 2.82, "asymmetry": 0.03, "isotope": "2H", "quadrupole_coupling_size_MHz": 0.195, "highest_NQR_line_MHz": 0.148}, "H5": {"Vzz_1e21_V_per_m2": 2.75, "asymmetry": 0.03, "isotope": "2H", "quadrupole_coupling_size_MHz": 0.19, "highest_NQR_line_MHz": 0.144}, "H6": {"Vzz_1e21_V_per_m2": 3.68, "asymmetry": 0.13, "isotope": "2H", "quadrupole_coupling_size_MHz": 0.254, "highest_NQR_line_MHz": 0.199}, "H7": {"Vzz_1e21_V_per_m2": 2.72, "asymmetry": 0.02, "isotope": "2H", "quadrupole_coupling_size_MHz": 0.188, "highest_NQR_line_MHz": 0.142}, "H8": {"Vzz_1e21_V_per_m2": 2.74, "asymmetry": 0.03, "isotope": "2H", "quadrupole_coupling_size_MHz": 0.189, "highest_NQR_line_MHz": 0.144}, "C1": {"Vzz_1e21_V_per_m2": 3.95, "asymmetry": 0.6}, "C2": {"Vzz_1e21_V_per_m2": 0.92, "asymmetry": 0.73}, "C3": {"Vzz_1e21_V_per_m2": 3.98, "asymmetry": 0.64}, "C4": {"Vzz_1e21_V_per_m2": 1.01, "asymmetry": 0.53}, "O1": {"Vzz_1e21_V_per_m2": -11.0, "asymmetry": 0.84, "Vzz_axis": "along b", "isotope": "17O", "quadrupole_coupling_size_MHz": 6.83, "highest_NQR_line_MHz": 1.86}, "O2": {"Vzz_1e21_V_per_m2": -10.7, "asymmetry": 0.92, "Vzz_axis": "at 83° to its shortest bond (to C)", "isotope": "17O", "quadrupole_coupling_size_MHz": 6.61, "highest_NQR_line_MHz": 1.77}, "O3": {"Vzz_1e21_V_per_m2": 10.3, "asymmetry": 0.91, "Vzz_axis": "towards a neighbouring C", "isotope": "17O", "quadrupole_coupling_size_MHz": 6.4, "highest_NQR_line_MHz": 1.72}, "O4": {"Vzz_1e21_V_per_m2": -14.3, "asymmetry": 0.7, "Vzz_axis": "at 88° to the line to its nearest atom, an H", "isotope": "17O", "quadrupole_coupling_size_MHz": 8.85, "highest_NQR_line_MHz": 2.46}, "O5": {"Vzz_1e21_V_per_m2": -10.4, "asymmetry": 0.96, "Vzz_axis": "at 85° to its shortest bond (to C)", "isotope": "17O", "quadrupole_coupling_size_MHz": 6.44, "highest_NQR_line_MHz": 1.71}}}, "ground_state": {"method": "r²SCAN+U+rVV10", "program": "dft", "energy_above_hull_meV_per_atom": 135, "magnetic_order": "antiferromagnetic"}, "notes_on_the_results": {"notes": ["By Löwdin's projections, O1's p orbital along the axis of Vzz holds 1.79 electrons, and the two across it 1.52 each on average; O2's p orbital along the axis of Vzz holds 1.80 electrons, and the two across it 1.53 each on average; O4's p orbital along the axis of Vzz holds 1.96 electrons, and the two across it 1.58 each on average. These counts move charge from anions to cations, so they compare only between sites with like neighbours, and to about 0.03 electron. In our tests such counts followed large changes of a gradient, but not always those of about 10%.", "Where the asymmetry is near 1, Vzz's sign and axis say little.", "The remaining notes are on the crystal's structure and ground state.", "The electrons with a U may settle in several states, and this is the lowest that a search found in this cell."]}, "run_times": {"this_property": ["r²SCAN+U+rVV10 single point with electric field gradients (72 atoms, 60 k-points, spin-polarised): 61 s on 16 vCPUs (AMD EPYC).", "r²SCAN+U+rVV10 single point (72 atoms, 60 k-points, spin-polarised): 4.9 min on 16 vCPUs (Intel Xeon).", "Together these used 95 vCPU-minutes."]}}